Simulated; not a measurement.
{"formula": "CsCeAuTe3", "space_group": "Cmcm", "property": "electric field gradients and quadrupole couplings", "method": {"name": "r²SCAN+rVV10", "program": "dft", "known_error": "These runs use's own PAW data, which differ from the ground state's."}, "notes": ["The gradients are for atoms at rest. Vzz is the tensor's principal value of largest size. A coupling is the size of eQVzz/h, for the isotope's tabulated quadrupole moment Q (Stone, IAEA, INDC(NDS)-0833, 2021). A site's number counts its element's sites in the structure's order.", "Spin–orbit coupling is left out, which can move the gradients at and beside Ce, Au and Te. In our tests it moved some heavy elements' by next to nothing, and Bi's in Bi₂Se₃ by over half.", "The remaining notes are on the crystal's structure and ground state.", "r²SCAN leaves the 4f electron of trivalent Ce at the Fermi level, which can make an insulator a metal. A partly filled 4f shell has several states in r²SCAN, and a calculation can end in one that is up to 0.1 eV per atom above the lowest.", "Without spin–orbit coupling, a narrow gap in r²SCAN+rVV10 of a compound of Sb, Te, Hg or Tl can be too wide as well as too narrow.", "With spin–orbit coupling a gap in r²SCAN+rVV10 is usually too narrow, so it needn't be nearer the real one than the gap without."], "caution": "Some of these results are doubtful; see the notes after them.", "values": {"sites": {"Cs": {"Vzz_1e21_V_per_m2": 3.8, "asymmetry": 0.42, "isotope": "133Cs", "quadrupole_coupling_size_MHz": 0.315, "highest_NQR_line_MHz": 0.066}, "Ce": {"Vzz_1e21_V_per_m2": null}, "Au": {"Vzz_1e21_V_per_m2": -5.21, "asymmetry": 0.14, "Vzz_axis": "along c", "isotope": "197Au", "quadrupole_coupling_size_MHz": 68.9, "highest_NQR_line_MHz": 34.6}, "Te1": {"Vzz_1e21_V_per_m2": 20.8, "asymmetry": 0.89}, "Te2": {"Vzz_1e21_V_per_m2": 25.0, "asymmetry": 0.09}}}, "structure": {"cell": {"a": 4.434, "b": 16.699, "c": 11.461}, "sites": [["Cs", "4c", 0, 0.251, 0.25], ["Ce", "4a", 0, 0, 0], ["Au", "4c", 0, 0.5379, 0.25], ["Te", "4c", 0, 0.9354, 0.25], ["Te", "8f", 0, 0.3743, 0.5483]], "relaxed_in": "r²SCAN+rVV10", "starting_structure": "a guess, made by putting other elements into another crystal's structure, and relaxing or resizing it with learned potentials"}, "ground_state": {"method": "r²SCAN+rVV10", "program": "dft", "energy_above_hull_meV_per_atom": 1, "magnetic_order": "none"}, "notes_on_the_results": {"notes": ["In 10²¹ V/m², Vzz comes out as +5.07 (asymmetry 0.78) at Ce. That isn't given as a value, since the f shell may be partly filled, and this calculation can't be relied on for which of its orbitals are filled.", "By Löwdin's projections in the DFT code, Au's d orbitals hold 9.71 electrons, and dxy + dx²−y² − (dxz + dyz)/2 − dz² is +0.04, with z along the axis of Vzz. These counts move charge from anions to cations, so they compare only between sites with like neighbours, and to about 0.03 electron. A positive imbalance makes Vzz more positive, but uneven p orbitals, which aren't counted, often outweigh it.", "The gradient at Au is less sure than the known error says. Those of linear gold(I) were 11 to 38% too small, and those of square-planar gold(III) up to 1.9 mm/s off, most of all where the measured one is near zero.", "Where the asymmetry is near 1, Vzz's sign and axis say little.", "The remaining notes are on the crystal's structure and ground state.", "Its Ce comes out tetravalent, with no moment, which is doubtful in a compound without N, O, F or Cl: in our tests Ce was trivalent in all 30 such compounds that had a gap and a measured structure, though most of their formulas ask for that. So the real crystal, if it exists, may have moments on Ce, and then a narrower gap or none, whatever the method's usual error."]}, "run_times": {"this_property": ["r²SCAN+rVV10 single point with electric field gradients (12 atoms, 120 k-points): 28 s on 4 vCPUs (Intel Xeon).", "r²SCAN+rVV10 single point (12 atoms, 120 k-points): 1.8 min on 4 vCPUs (AMD EPYC).", "Together these used 9.1 vCPU-minutes."]}}